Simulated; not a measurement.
{"formula": "ZnNpBr6", "space_group": "P-31m", "property": "refractive index and optical absorption", "method": {"name": "r²SCAN+rVV10 by independent particles, moved to HSE06's gap, without excitons, local fields, phonons or spin–orbit coupling", "program": "dft", "known_error": "We have no test on magnets, and in our tests on 54 other crystals with direct gaps over 1.2 eV, it missed the refractive index measured below the gap by 3% on average."}, "notes": ["Spin–orbit coupling, which is left out, splits a partly filled f shell, and may change the gap and this spectrum markedly.", "The onsets share the error of HSE06's gap. We have no test on such magnets, and in our tests on four magnetic dioxides of actinides HSE06 missed the measured gap by 0.3 eV on average.", "The remaining notes are on the crystal's structure and ground state.", "A partly filled 5f shell has several states in r²SCAN, and a calculation can end in one that is up to 0.1 eV per atom above the lowest, with another gap and another ranking of the magnetic orders.", "The ground state's moments on neptunium are the spins alone, without the orbital moments that spin–orbit coupling brings. The real moments on neptunium, and their order, may be quite different, or they may vanish.", "r²SCAN puts the filled 5f levels of neptunium too high and the empty ones too low, so the real gap may be much wider than r²SCAN's, as it was by 1.5 to 2 eV in our tests of three dioxides.", "r²SCAN+rVV10 can choose the wrong magnetic order, or give one to a crystal that really has none."], "values": {"refractive_index_at_long_wavelengths": 1.97, "electronic_permittivity": 3.87, "refractive_index_at_589_nm": 2.03, "refractive_index_at_589_nm_by_polarisation": {"across c": 2.0, "along c": 2.1}, "birefringence_at_long_wavelengths": 0.09, "birefringence_at_589_nm": 0.099, "abbe_number": 19, "onset_of_direct_absorption_at_1_per_μm_eV": 3.15, "onset_above_band_gap_eV": 0.34, "onset_of_direct_absorption_at_10_per_μm_eV": 3.86, "direct_absorption_at_589_nm_per_μm": 0, "efficiency_of_an_ideal_solar_cell_0.5_μm_thick_by_direct_absorption_percent": 2.6}, "structure": {"cell": {"a": 6.651, "c": 6.624}, "sites": [["Zn", "1a", 0, 0, 0], ["Np", "1b", 0, 0, 0.5], ["Br", "6k", 0.3201, 0, 0.2342]], "relaxed_in": "r²SCAN+rVV10", "starting_structure": "a calculated one from the Alexandria database"}, "ground_state": {"method": "r²SCAN+rVV10", "program": "dft", "energy_above_hull_meV_per_atom": 39, "magnetic_order": "antiferromagnetic"}, "notes_on_the_results": {"notes": ["Every transition is moved up by 1.31 eV, which makes the least direct gap 2.84 eV, as in HSE06. The band gap in HSE06 is 2.81 eV, and without phonons nothing is absorbed between the two.", "The transition across r²SCAN+rVV10's least direct gap is forbidden or nearly so: its Kane energy 2|p|²/m is under 0.01 eV. The first transition at that point whose mean Kane energy is 1 eV or more lies 2.68 eV higher.", "Direct absorption that is under 1 per μm, but can still matter in a thick piece, begins at the least direct gap of 2.84 eV.", "Some polarisation reaches 1 per μm at 3.13 eV, and at 3.68 eV all of them do, a spread of 0.56 eV. By axis, it is first reached at 3.13 eV across c and 3.68 eV along c. In between, the strongest absorption falls back to 0.70 per μm, at 3.34 eV.", "Up to 10 eV, the mean ε₂, smoothed by 0.1 eV, has peaks of 1.0 at 3.8 eV, 4.2 at 5.9 eV, 4.2 at 7.1 eV and 6.2 at 9.6 eV.", "Sunlight (AM1.5G) offers 3.1 mA/cm² above the band gap of 2.81 eV, of which a film 500 nm thick on a mirror, with no reflection at its front, absorbs 1.1. With only the radiative loss of a perfect absorber with that gap, a film's efficiency would be 2.6%.", "In a magnet one shift for all transitions is crude, and those within an ion's own shell, which colour many such crystals, are missing. Local fields would lower the index and the absorption most for light polarised perpendicular to its chains. With Np, spin–orbit coupling could lower the edge by anything from almost nothing to about 1.2 eV, and no value from this spectrum is corrected for that. If p, d or f levels of Np form a band edge, spin–orbit coupling mixes them, which can brighten a weak or forbidden transition, though not one that parity forbids, and can shrink the spread between polarisations. r²SCAN+rVV10 misplaces the f levels of Np, so the transitions from or to them are unreliable.", "The remaining notes are on the crystal's structure and ground state.", "The crystal's relaxation began in space group C2/m with 8 atoms in the primitive cell, and ended within 0.03 Å of the higher symmetry of space group P-31m."]}, "run_times": {"this_property": ["HSE06 single point with band energies, 2 runs (16 atoms, 24 k-points, bands at 2 k-points, spin-polarised): 4.1 to 5.2 min each on 32 vCPUs (Intel Xeon).", "PBEsol+U single point, 2 runs (16 atoms, 9 k-points, spin-polarised): 16 to 21 s each on 4 vCPUs (Intel Xeon).", "PBEsol+U search for the lowest filling of the orbitals (16 atoms, 9 k-points, spin-polarised, light settings): 3.5 min on 4 vCPUs (Intel Xeon).", "r²SCAN+rVV10 single point with independent-particle optics, 2 runs (16 atoms, 96 k-points, spin-polarised): 74 s (1 k-point for the optics, 55 empty bands) and 35 min (112 empty bands, k·p interpolation between the k-points) on 16 vCPUs (Intel Xeon).", "Together these used 15 vCPU-hours."]}}